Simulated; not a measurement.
{"series": "O on the dangling bonds in a stack of GeO₂ on Ge(001)", "what_changes": "the site", "about": "These values are gathered from the members' own records, and the series may have further members that aren't given here. A pair of members is compared in the methods that have both. The methods disagree on it if two put it in opposite orders, each by more than any stated margin, and it's otherwise too close to tell if one is within that margin. Signs are counted likewise. A percentage is null where the mean size is within the margin. Agreement between methods doesn't show that they're right.", "quantities": [{"quantity": "the binding energy against the free atoms or radicals, in eV, with the Fermi level at mid-gap in Ge", "methods_and_checks": ["Plane-wave PAW DFT, with waves that fade out about a cutoff of 510 eV and end at 561, the one k-point (¼, ¼, ¼) and 0.01 eV of Gaussian smearing. The meta-GGA r²SCAN and the screened hybrid HSE06 each relaxed all the atoms, at a fixed lattice. The learned potential PET-MAD proposed the forms. Each defect is in its lowest held charge, and a group such as OH is whole unless a note says otherwise. A layer's band edges are calculated apart, in the same functional on a k-mesh, and lined up by the potential at its inner atoms. They are the bulk material's, and lack a thin layer's confinement, though a monolayer's are those of the lone sheet. A crystal's have r²SCAN's shift from spin–orbit coupling, which nothing else has, and a glass's lie in the tails of its bands. Against 10 measured activation energies of H₂'s reaction with dangling bonds and of the H's loss, with zero-point terms, HSE06 was 0.35 eV off on average (16% of their size). That missed our marks, but beat predicting no change between like cases. The others' mean misses were: HISS 0.36 eV (17%), r²SCAN 0.39 eV (18%). At the Si and Ge of a channel, its barriers counted from H₂ in the gas were on average 0.33 eV too low (21%), and its energies to free an H atom 0.48 eV too high (18%). Some of the measured barriers count from H₂ dissolved in the oxide, which could move that first error by 0.1 eV (6%) either way. Those are all in Si, SiGe, SiC or SiO₂, and no other material's, passivant's or step's energy was checked. r²SCAN's anharmonic X–H stretches were on average 2.6% from 12 measured ones, some of them on free surfaces. That failed our check, as it did no better between like cases than predicting no change. Against 10 measured levels of dangling bonds at Si and SiC under SiO₂, HSE06 was 0.58 eV off on average (28% of the gap). That failed our check, as it did no better between like cases than predicting no change. On Si its +1/0 levels were on average 0.31 eV too low (28%), and its 0/−1 levels 0.13 eV too high (12%). On SiC those of a C adatom over a second-layer C, which may not be the measured centre, were 2.01 eV too high (62%). Against 46 measured levels of main-group defects in bulk crystals, placed in the middle of such stacks' channels, HSE06 gave a value for 43, and was 0.13 eV off on average (7% of the gap). That missed our marks, but beat predicting no change between like cases. Against 24 measured levels of transition metals placed likewise, HSE06 was 0.18 eV off on average (13% of the gap). That passed our check. Against 9 measured levels in insulators, which are less surely assigned, HSE06 gave a value for 7, and was 0.54 eV off on average (8% of the insulator's calculated gap), mostly too low. That missed our marks, but beat predicting no change between like cases. Against 36 measured valence offsets at insulators, HSE06 was 0.73 eV off on average (36% of their size), mostly too low. That missed our marks, but beat predicting no change between like cases. HSE06's isotropic hyperfine couplings were a median of 22% from 9 measured ones. That missed our marks, but beat predicting no change between like cases. For GeO₂ on Ge(001), the HSE06 barrier for holes from Ge into amorphous GeO₂, as a mean over its interfaces, is 0.64 eV (16%) under the median of 3 laboratories' measurements, which span 0.9 eV. "], "members": [{"member": "a dangling bond on Ge, backed by three Ge, at H102, 1.4 Å into the Ge from interface 2, Ge(001) under GeO₂", "note": "At mid-gap HSE06 has the charge −1 when bare, and −1 with the passivant. The stack was built round an H atom at this site, so a larger passivant may have less room than one that was there as the insulator grew. In HSE06 the passivant isn't only a cap, as it also bonds to other atoms: in charge −1, Ge123. Such a charge's energies aren't those of one bond.", "HSE06": 4.6, "HISS": 4.61, "r²SCAN": 4.94}, {"member": "a dangling bond on Ge, backed by three O, at H104, 3.6 Å into the amorphous GeO₂ from interface 2, Ge(001) under GeO₂", "note": "The stack was built round an H atom at this site, so a larger passivant may have less room than one that was there as the insulator grew. In HSE06 the passivant isn't only a cap, as it also bonds to other atoms: in charge +1, 0 and −1, Ge100. Such a charge's energies aren't those of one bond. Bare: In r²SCAN charge 0 lies 0.48 eV lower, by its relaxation alone, once the defect has moved to a site nearby, which isn't counted here. With the passivant: In HSE06's charge 0 and −1 the defect's rebonding has left Ge6 short of a bond, about 5 Å away and 1.4 Å into the Ge from interface 2, Ge(001) under GeO₂. In charge 0 an unpaired electron is centred there. A carrier on such an atom counts as staying at the defect, but the place given doesn't follow it there.", "HSE06": 5.15, "HISS": 5.08, "r²SCAN": 5.37}, {"member": "a dangling bond on Ge, backed by two Ge and one O, at H99, 0.8 Å into the Ge from interface 1, Ge(001) under GeO₂", "note": "At mid-gap HSE06 has the charge −1 when bare, and −1 with the passivant. The stack was built round an H atom at this site, so a larger passivant may have less room than one that was there as the insulator grew. In HSE06 the passivant isn't only a cap, as it also bonds to other atoms: in charge +1, 0 and −1, Ge126. Such a charge's energies aren't those of one bond. With the passivant: In HSE06 these atoms have left their sites in the clean stack, by up to 2.4 Å: in charge +1 and 0, O145. The energies and levels of such a charge include that rearrangement.", "HSE06": 4.92, "HISS": 4.94, "r²SCAN": 5.23}], "agreement": {"margin": 0.05, "all methods": {"on_each_member's_sign": {"agree": 3, "disagree": 0}, "on_each_pair's_order": {"agree": 3, "disagree": 0}}, "HISS against HSE06": {"on_each_member's_sign": {"agree": 3, "disagree": 0}, "on_each_pair's_order": {"agree": 3, "disagree": 0}, "mean_difference": -0.0133, "mean_absolute_difference_as_percent_of_the_mean_size": 0.7, "mean_absolute_difference_in_changes_between_members_as_percent_of_their_mean_size": 16.4}, "r²SCAN against HSE06": {"on_each_member's_sign": {"agree": 3, "disagree": 0}, "on_each_pair's_order": {"agree": 3, "disagree": 0}, "mean_difference": 0.29, "mean_absolute_difference_as_percent_of_the_mean_size": 5.9, "mean_absolute_difference_in_changes_between_members_as_percent_of_their_mean_size": 21.8}}}, {"quantity": "the energy that passivation takes up, in eV, with atoms exchanged with their elements and the Fermi level at mid-gap in Ge", "methods_and_checks": ["Plane-wave PAW DFT, with waves that fade out about a cutoff of 510 eV and end at 561, the one k-point (¼, ¼, ¼) and 0.01 eV of Gaussian smearing. The meta-GGA r²SCAN and the screened hybrid HSE06 each relaxed all the atoms, at a fixed lattice. The learned potential PET-MAD proposed the forms. Each defect is in its lowest held charge, and a group such as OH is whole unless a note says otherwise. A layer's band edges are calculated apart, in the same functional on a k-mesh, and lined up by the potential at its inner atoms. They are the bulk material's, and lack a thin layer's confinement, though a monolayer's are those of the lone sheet. A crystal's have r²SCAN's shift from spin–orbit coupling, which nothing else has, and a glass's lie in the tails of its bands. Against 10 measured activation energies of H₂'s reaction with dangling bonds and of the H's loss, with zero-point terms, HSE06 was 0.35 eV off on average (16% of their size). That missed our marks, but beat predicting no change between like cases. The others' mean misses were: HISS 0.36 eV (17%), r²SCAN 0.39 eV (18%). At the Si and Ge of a channel, its barriers counted from H₂ in the gas were on average 0.33 eV too low (21%), and its energies to free an H atom 0.48 eV too high (18%). Some of the measured barriers count from H₂ dissolved in the oxide, which could move that first error by 0.1 eV (6%) either way. Those are all in Si, SiGe, SiC or SiO₂, and no other material's, passivant's or step's energy was checked. r²SCAN's anharmonic X–H stretches were on average 2.6% from 12 measured ones, some of them on free surfaces. That failed our check, as it did no better between like cases than predicting no change. Against 10 measured levels of dangling bonds at Si and SiC under SiO₂, HSE06 was 0.58 eV off on average (28% of the gap). That failed our check, as it did no better between like cases than predicting no change. On Si its +1/0 levels were on average 0.31 eV too low (28%), and its 0/−1 levels 0.13 eV too high (12%). On SiC those of a C adatom over a second-layer C, which may not be the measured centre, were 2.01 eV too high (62%). Against 46 measured levels of main-group defects in bulk crystals, placed in the middle of such stacks' channels, HSE06 gave a value for 43, and was 0.13 eV off on average (7% of the gap). That missed our marks, but beat predicting no change between like cases. Against 24 measured levels of transition metals placed likewise, HSE06 was 0.18 eV off on average (13% of the gap). That passed our check. Against 9 measured levels in insulators, which are less surely assigned, HSE06 gave a value for 7, and was 0.54 eV off on average (8% of the insulator's calculated gap), mostly too low. That missed our marks, but beat predicting no change between like cases. Against 36 measured valence offsets at insulators, HSE06 was 0.73 eV off on average (36% of their size), mostly too low. That missed our marks, but beat predicting no change between like cases. HSE06's isotropic hyperfine couplings were a median of 22% from 9 measured ones. That missed our marks, but beat predicting no change between like cases. For GeO₂ on Ge(001), the HSE06 barrier for holes from Ge into amorphous GeO₂, as a mean over its interfaces, is 0.64 eV (16%) under the median of 3 laboratories' measurements, which span 0.9 eV. "], "members": [{"member": "a dangling bond on Ge, backed by three Ge, at H102, 1.4 Å into the Ge from interface 2, Ge(001) under GeO₂", "note": "At mid-gap HSE06 has the charge −1 when bare, and −1 with the passivant. The stack was built round an H atom at this site, so a larger passivant may have less room than one that was there as the insulator grew. In HSE06 the passivant isn't only a cap, as it also bonds to other atoms: in charge −1, Ge123. Such a charge's energies aren't those of one bond.", "HSE06": -1.89, "HISS": -2.08, "r²SCAN": -2.11}, {"member": "a dangling bond on Ge, backed by three O, at H104, 3.6 Å into the amorphous GeO₂ from interface 2, Ge(001) under GeO₂", "note": "The stack was built round an H atom at this site, so a larger passivant may have less room than one that was there as the insulator grew. In HSE06 the passivant isn't only a cap, as it also bonds to other atoms: in charge +1, 0 and −1, Ge100. Such a charge's energies aren't those of one bond. Bare: In r²SCAN charge 0 lies 0.48 eV lower, by its relaxation alone, once the defect has moved to a site nearby, which isn't counted here. With the passivant: In HSE06's charge 0 and −1 the defect's rebonding has left Ge6 short of a bond, about 5 Å away and 1.4 Å into the Ge from interface 2, Ge(001) under GeO₂. In charge 0 an unpaired electron is centred there. A carrier on such an atom counts as staying at the defect, but the place given doesn't follow it there.", "HSE06": -2.43, "HISS": -2.55, "r²SCAN": -2.54}, {"member": "a dangling bond on Ge, backed by two Ge and one O, at H99, 0.8 Å into the Ge from interface 1, Ge(001) under GeO₂", "note": "At mid-gap HSE06 has the charge −1 when bare, and −1 with the passivant. The stack was built round an H atom at this site, so a larger passivant may have less room than one that was there as the insulator grew. In HSE06 the passivant isn't only a cap, as it also bonds to other atoms: in charge +1, 0 and −1, Ge126. Such a charge's energies aren't those of one bond. With the passivant: In HSE06 these atoms have left their sites in the clean stack, by up to 2.4 Å: in charge +1 and 0, O145. The energies and levels of such a charge include that rearrangement.", "HSE06": -2.21, "HISS": -2.41, "r²SCAN": -2.41}], "agreement": {"margin": 0.05, "all methods": {"on_each_member's_sign": {"agree": 3, "disagree": 0}, "on_each_pair's_order": {"agree": 3, "disagree": 0}}, "HISS against HSE06": {"on_each_member's_sign": {"agree": 3, "disagree": 0}, "on_each_pair's_order": {"agree": 3, "disagree": 0}, "mean_difference": -0.17, "mean_absolute_difference_as_percent_of_the_mean_size": 7.8, "mean_absolute_difference_in_changes_between_members_as_percent_of_their_mean_size": 14.8}, "r²SCAN against HSE06": {"on_each_member's_sign": {"agree": 3, "disagree": 0}, "on_each_pair's_order": {"agree": 3, "disagree": 0}, "mean_difference": -0.177, "mean_absolute_difference_as_percent_of_the_mean_size": 8.1, "mean_absolute_difference_in_changes_between_members_as_percent_of_their_mean_size": 20.4}}}, {"quantity": "the level +1/0 with the passivant, in eV over the valence edge of Ge", "methods_and_checks": ["Plane-wave PAW DFT, with waves that fade out about a cutoff of 510 eV and end at 561, the one k-point (¼, ¼, ¼) and 0.01 eV of Gaussian smearing. The meta-GGA r²SCAN and the screened hybrid HSE06 each relaxed all the atoms, at a fixed lattice. The learned potential PET-MAD proposed the forms. Each defect is in its lowest held charge, and a group such as OH is whole unless a note says otherwise. A layer's band edges are calculated apart, in the same functional on a k-mesh, and lined up by the potential at its inner atoms. They are the bulk material's, and lack a thin layer's confinement, though a monolayer's are those of the lone sheet. A crystal's have r²SCAN's shift from spin–orbit coupling, which nothing else has, and a glass's lie in the tails of its bands. Against 10 measured activation energies of H₂'s reaction with dangling bonds and of the H's loss, with zero-point terms, HSE06 was 0.35 eV off on average (16% of their size). That missed our marks, but beat predicting no change between like cases. The others' mean misses were: HISS 0.36 eV (17%), r²SCAN 0.39 eV (18%). At the Si and Ge of a channel, its barriers counted from H₂ in the gas were on average 0.33 eV too low (21%), and its energies to free an H atom 0.48 eV too high (18%). Some of the measured barriers count from H₂ dissolved in the oxide, which could move that first error by 0.1 eV (6%) either way. Those are all in Si, SiGe, SiC or SiO₂, and no other material's, passivant's or step's energy was checked. r²SCAN's anharmonic X–H stretches were on average 2.6% from 12 measured ones, some of them on free surfaces. That failed our check, as it did no better between like cases than predicting no change. Against 10 measured levels of dangling bonds at Si and SiC under SiO₂, HSE06 was 0.58 eV off on average (28% of the gap). That failed our check, as it did no better between like cases than predicting no change. On Si its +1/0 levels were on average 0.31 eV too low (28%), and its 0/−1 levels 0.13 eV too high (12%). On SiC those of a C adatom over a second-layer C, which may not be the measured centre, were 2.01 eV too high (62%). Against 46 measured levels of main-group defects in bulk crystals, placed in the middle of such stacks' channels, HSE06 gave a value for 43, and was 0.13 eV off on average (7% of the gap). That missed our marks, but beat predicting no change between like cases. Against 24 measured levels of transition metals placed likewise, HSE06 was 0.18 eV off on average (13% of the gap). That passed our check. Against 9 measured levels in insulators, which are less surely assigned, HSE06 gave a value for 7, and was 0.54 eV off on average (8% of the insulator's calculated gap), mostly too low. That missed our marks, but beat predicting no change between like cases. Against 36 measured valence offsets at insulators, HSE06 was 0.73 eV off on average (36% of their size), mostly too low. That missed our marks, but beat predicting no change between like cases. HSE06's isotropic hyperfine couplings were a median of 22% from 9 measured ones. That missed our marks, but beat predicting no change between like cases. For GeO₂ on Ge(001), the HSE06 barrier for holes from Ge into amorphous GeO₂, as a mean over its interfaces, is 0.64 eV (16%) under the median of 3 laboratories' measurements, which span 0.9 eV. "], "members": [{"member": "a dangling bond on Ge, backed by three O, at H104, 3.6 Å into the amorphous GeO₂ from interface 2, Ge(001) under GeO₂", "note": "The stack was built round an H atom at this site, so a larger passivant may have less room than one that was there as the insulator grew. In HSE06 the passivant isn't only a cap, as it also bonds to other atoms: in charge +1, 0 and −1, Ge100. Such a charge's energies aren't those of one bond. Bare: In r²SCAN charge 0 lies 0.48 eV lower, by its relaxation alone, once the defect has moved to a site nearby, which isn't counted here. With the passivant: In HSE06's charge 0 and −1 the defect's rebonding has left Ge6 short of a bond, about 5 Å away and 1.4 Å into the Ge from interface 2, Ge(001) under GeO₂. In charge 0 an unpaired electron is centred there. A carrier on such an atom counts as staying at the defect, but the place given doesn't follow it there.", "HSE06": 0.27, "HISS": 0.39, "TASK": -0.06, "r²SCAN": 0.04}, {"member": "a dangling bond on Ge, backed by two Ge and one O, at H99, 0.8 Å into the Ge from interface 1, Ge(001) under GeO₂", "note": "In HSE06 these two charges are never the lowest together. The stack was built round an H atom at this site, so a larger passivant may have less room than one that was there as the insulator grew. In HSE06 the passivant isn't only a cap, as it also bonds to other atoms: in charge +1, 0 and −1, Ge126. Such a charge's energies aren't those of one bond. With the passivant: In HSE06 these atoms have left their sites in the clean stack, by up to 2.4 Å: in charge +1 and 0, O145. The energies and levels of such a charge include that rearrangement.", "HSE06": 0.3, "HISS": 0.38, "TASK": 0.0, "r²SCAN": 0.1}], "agreement": {"margin": 0.05, "HISS against HSE06": {"on_each_member's_sign": {"agree": 2, "disagree": 0}, "on_each_pair's_order": {"agree": 0, "disagree": 0, "too_close_to_tell": 1}, "mean_difference": 0.1, "mean_absolute_difference_as_percent_of_the_mean_size": 35.1, "mean_absolute_difference_in_changes_between_members_as_percent_of_their_mean_size": null}, "TASK against HSE06": {"on_each_member's_sign": {"agree": 0, "disagree": 1, "too_close_to_tell": 1}, "on_each_pair's_order": {"agree": 0, "disagree": 0, "too_close_to_tell": 1}, "mean_difference": -0.315, "mean_absolute_difference_as_percent_of_the_mean_size": 110.5, "mean_absolute_difference_in_changes_between_members_as_percent_of_their_mean_size": null}, "r²SCAN against HSE06": {"on_each_member's_sign": {"agree": 1, "disagree": 0, "too_close_to_tell": 1}, "on_each_pair's_order": {"agree": 0, "disagree": 0, "too_close_to_tell": 1}, "mean_difference": -0.215, "mean_absolute_difference_as_percent_of_the_mean_size": 75.4, "mean_absolute_difference_in_changes_between_members_as_percent_of_their_mean_size": null}}}, {"quantity": "the level 0/−1 with the passivant, in eV over the valence edge of Ge", "methods_and_checks": ["Plane-wave PAW DFT, with waves that fade out about a cutoff of 510 eV and end at 561, the one k-point (¼, ¼, ¼) and 0.01 eV of Gaussian smearing. The meta-GGA r²SCAN and the screened hybrid HSE06 each relaxed all the atoms, at a fixed lattice. The learned potential PET-MAD proposed the forms. Each defect is in its lowest held charge, and a group such as OH is whole unless a note says otherwise. A layer's band edges are calculated apart, in the same functional on a k-mesh, and lined up by the potential at its inner atoms. They are the bulk material's, and lack a thin layer's confinement, though a monolayer's are those of the lone sheet. A crystal's have r²SCAN's shift from spin–orbit coupling, which nothing else has, and a glass's lie in the tails of its bands. Against 10 measured activation energies of H₂'s reaction with dangling bonds and of the H's loss, with zero-point terms, HSE06 was 0.35 eV off on average (16% of their size). That missed our marks, but beat predicting no change between like cases. The others' mean misses were: HISS 0.36 eV (17%), r²SCAN 0.39 eV (18%). At the Si and Ge of a channel, its barriers counted from H₂ in the gas were on average 0.33 eV too low (21%), and its energies to free an H atom 0.48 eV too high (18%). Some of the measured barriers count from H₂ dissolved in the oxide, which could move that first error by 0.1 eV (6%) either way. Those are all in Si, SiGe, SiC or SiO₂, and no other material's, passivant's or step's energy was checked. r²SCAN's anharmonic X–H stretches were on average 2.6% from 12 measured ones, some of them on free surfaces. That failed our check, as it did no better between like cases than predicting no change. Against 10 measured levels of dangling bonds at Si and SiC under SiO₂, HSE06 was 0.58 eV off on average (28% of the gap). That failed our check, as it did no better between like cases than predicting no change. On Si its +1/0 levels were on average 0.31 eV too low (28%), and its 0/−1 levels 0.13 eV too high (12%). On SiC those of a C adatom over a second-layer C, which may not be the measured centre, were 2.01 eV too high (62%). Against 46 measured levels of main-group defects in bulk crystals, placed in the middle of such stacks' channels, HSE06 gave a value for 43, and was 0.13 eV off on average (7% of the gap). That missed our marks, but beat predicting no change between like cases. Against 24 measured levels of transition metals placed likewise, HSE06 was 0.18 eV off on average (13% of the gap). That passed our check. Against 9 measured levels in insulators, which are less surely assigned, HSE06 gave a value for 7, and was 0.54 eV off on average (8% of the insulator's calculated gap), mostly too low. That missed our marks, but beat predicting no change between like cases. Against 36 measured valence offsets at insulators, HSE06 was 0.73 eV off on average (36% of their size), mostly too low. That missed our marks, but beat predicting no change between like cases. HSE06's isotropic hyperfine couplings were a median of 22% from 9 measured ones. That missed our marks, but beat predicting no change between like cases. For GeO₂ on Ge(001), the HSE06 barrier for holes from Ge into amorphous GeO₂, as a mean over its interfaces, is 0.64 eV (16%) under the median of 3 laboratories' measurements, which span 0.9 eV. "], "members": [{"member": "a dangling bond on Ge, backed by three O, at H104, 3.6 Å into the amorphous GeO₂ from interface 2, Ge(001) under GeO₂", "note": "The stack was built round an H atom at this site, so a larger passivant may have less room than one that was there as the insulator grew. In HSE06 the passivant isn't only a cap, as it also bonds to other atoms: in charge +1, 0 and −1, Ge100. Such a charge's energies aren't those of one bond. Bare: In r²SCAN charge 0 lies 0.48 eV lower, by its relaxation alone, once the defect has moved to a site nearby, which isn't counted here. With the passivant: In HSE06's charge 0 and −1 the defect's rebonding has left Ge6 short of a bond, about 5 Å away and 1.4 Å into the Ge from interface 2, Ge(001) under GeO₂. In charge 0 an unpaired electron is centred there. A carrier on such an atom counts as staying at the defect, but the place given doesn't follow it there.", "r²SCAN": 0.32}, {"member": "a dangling bond on Ge, backed by two Ge and one O, at H99, 0.8 Å into the Ge from interface 1, Ge(001) under GeO₂", "note": "In HSE06 these two charges are never the lowest together. The stack was built round an H atom at this site, so a larger passivant may have less room than one that was there as the insulator grew. In HSE06 the passivant isn't only a cap, as it also bonds to other atoms: in charge +1, 0 and −1, Ge126. Such a charge's energies aren't those of one bond. With the passivant: In HSE06 these atoms have left their sites in the clean stack, by up to 2.4 Å: in charge +1 and 0, O145. The energies and levels of such a charge include that rearrangement.", "HSE06": -0.03, "HISS": 0.27, "TASK": -0.18, "r²SCAN": -0.26}]}]}